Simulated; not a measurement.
{"formula": "Mg3HfZr2N6", "space_group": "C2/m", "property": "spin–orbit splittings at the band edges", "method": {"name": "r²SCAN with spin–orbit coupling", "program": "dft", "known_error": "In our tests on 11 semiconductors with no atom heavier than tellurium, r²SCAN's split-off energies were typically 5% under the measured ones (in Carrier and Wei, arXiv:cond-mat/0403409), while its gaps are usually too narrow, and its spin splittings have had only one test against measurement (Sakano et al., arXiv:1205.3005)."}, "notes": ["The bands, and so the gap, were made self-consistent with spin–orbit coupling, with no atom moved.", "The crystal has an inversion, which with time reversal keeps every level twofold, so no band's spins are split.", "Coordinates of k are in the reciprocal axes of the conventional cell.", "The remaining notes are on the crystal's structure and ground state.", "The gap in r²SCAN is typically 20 to 30% too narrow, by our tests."], "values": {"r²SCAN_gap_without_the_coupling_eV": 1.48, "r²SCAN_gap_with_the_coupling_eV": 1.46, "valence_top_at": "Γ", "conduction_bottom_at": "zone-boundary point k = (1, 0, 0)", "valence_split_off_energy_eV": 0.062, "valence_spin_splitting_meV": 0, "valence_spin_splitting_coefficient_α_eV_Å": 0, "conduction_spin_splitting_meV": 0, "conduction_spin_splitting_coefficient_α_eV_Å": 0}, "structure": {"cell": {"a": 13.804, "b": 3.203, "c": 6.319, "beta": 102.13}, "sites": [["Mg", "2a", 0, 0, 0], ["Mg", "4i", 0.3338, 0, 0.6666], ["Hf", "2c", 0, 0, 0.5], ["Zr", "4i", 0.3335, 0, 0.1674], ["N", "4i", 0.1631, 0, 0.5884], ["N", "4i", 0.1691, 0, 0.0769], ["N", "4i", 0.4979, 0, 0.2587]], "relaxed_in": "r²SCAN", "starting_structure": "a calculated one from the Alexandria database"}, "ground_state": {"method": "r²SCAN", "program": "dft", "energy_above_hull_meV_per_atom": 13, "magnetic_order": "none"}, "notes_on_the_results": {"notes": ["Without the coupling, the valence edge at Γ has three levels within 114 meV. With it, the second pair of levels there lies 43 meV lower than the first, and the third 140 meV lower. That fits one threefold level which the crystal field has split, with a split-off energy of 62 meV, though the levels' orbitals weren't examined.", "Without the coupling, the conduction edge isn't a threefold level that lies clear of the other bands, so it gets no split-off energy."]}, "run_times": {"this_property": ["r²SCAN+SOC single point with band energies (12 atoms, 80 k-points, with a search for the band edges over many further k-points): 15 s on 16 vCPUs (AMD EPYC)."]}}